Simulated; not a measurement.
{"formula": "YWN3", "space_group": "C2/c", "property": "doping limits", "method": {"name": "r²SCAN supercells of the charged native defects, at one k-point, corrected for their size, and set against HSE06's band edges", "program": "VASP 6.6.1, with our DFT code for the band edges and the permittivity, and pydefect 0.10.1 for the correction", "known_error": "Where two crystals' limits differed by 0.75 eV or more, the one with the lower value had reached the higher measured carrier density in 26 of 26 p-type pairs, mostly against three oxides, and 36 of 47 n-type ones, and in wide gaps the limits can be too hopeful by 0.7 eV or more."}, "notes": ["The limits are from vacancies of Y, W and N; interstitial Y, W and N; the antisites N on Y, N on W, Y on N, W on N, W on Y and Y on W. Net charges are in brackets, with any spin. With its electrons paired, each is taken at its usual charges, or, if it has none, at growing charges of both signs, up to one that is too great for it, and beyond 4 only as far as its ions' full charges lead. Unpaired electrons are tried where one of those states has a level for them. A listed state needn't be the defect's stable one anywhere in the gap, and at a high charge may include carriers that the host traps beside it. The supercell has 60 atoms, and its images lie 9.5 Å apart. There, at one mean-value k-point, away from Γ, VASP relaxed 149 defect structures with PBEsol, and then, with r²SCAN, each defect's best at each charge that it held. A relaxation stops, often at its first step in the second functional, once it is predicted to gain under 4 meV more in the first or 8 meV in the second, and that gain is counted. One that runs out of steps may have up to 50 meV left. The size correction (after Kumagai and Oba) uses a static permittivity of 13.3 to 17.0 by axis.", "A limit is the Fermi level at which the first of these native defects costs nothing, and says nothing of whether a dopant dissolves or is shallow.", "The remaining notes are on the crystal's structure and ground state.", "The gap in r²SCAN is typically 20 to 30% too narrow, by our tests."], "caution": "The crystal's structure or ground state is in some doubt; see the notes after the results.", "values": {"host_band_gap_eV": 3.38, "p_type_limit_above_valence_band_eV": 1.38, "n_type_limit_below_conduction_band_eV": -0.23, "growth_for_these_limits": "the best for each doping"}, "structure": {"cell": {"a": 10.997, "b": 9.484, "c": 6.237, "beta": 111.24}, "sites": [["Y", "4e", 0, 0.0893, 0.25], ["Y", "4e", 0, 0.7059, 0.25], ["W", "8f", 0.2091, 0.4093, 0.2321], ["N", "8f", 0.1112, 0.1097, 0.6535], ["N", "8f", 0.133, 0.2417, 0.154], ["N", "8f", 0.143, 0.5011, 0.4436]], "relaxed_in": "r²SCAN", "starting_structure": "a calculated one from the Materials Project"}, "ground_state": {"method": "r²SCAN", "program": "our DFT code", "energy_above_hull_meV_per_atom": 14, "magnetic_order": "none"}, "notes_on_the_results": {"notes": ["Aligned by the mean electrostatic potential, HSE06's valence-band top lies 0.44 eV below r²SCAN's, and its conduction-band bottom 0.25 eV above r²SCAN's, whose gap is 2.69 eV with the supercell's settings. These values leave out spin–orbit coupling, which narrows the ground state's gap by 0.02 eV. HSE06 can make a gap this wide too narrow, and both limits too hopeful. In our tests the limits were up to 0.7 eV too hopeful in main-group oxides and nitrides, and the gaps fell shortest in salts, while those of titanates and a tantalate were about right. The chemical potentials are bounded by the crystal's competing phases, calculated in our DFT code with r²SCAN at 0 K, and by N₂ at 1000 K and 1 bar, with free energies from CODATA and the NIST-JANAF tables. Any lower form of its own formula is ignored.", "p-type limit: 1.38 eV, counted from the valence-band top into the gap. With the Fermi level there, interstitial Y (3+) costs nothing. This is in the growth that favours p-type doping most, with chemical potentials, counted from the elements at 0 K, of −2.95 eV for Y, 0.00 eV for W and −1.03 eV for N, in equilibrium with N₂ gas at 1000 K and 1 bar and elemental W.", "In that growth, with the Fermi level at the valence-band top, the formation energies, in the order in which the donors would pin it, are −4.15 eV for interstitial Y (3+), −6.80 eV for Y on N (6+), −5.51 eV for Y on N (5+, spin 1/2), −3.26 eV for W on Y (3+), −3.84 eV for Y on N (4+), −4.47 eV for interstitial W (5+, spin 1/2), −1.72 eV for W on Y (2+, spin 1/2), −5.07 eV for interstitial W (6+), −1.54 eV for interstitial Y (2+, spin 1/2), −1.33 eV for the N vacancy (2+, spin 1/2), −3.96 eV for W on N (6+, spin 1/2), −4.49 eV for W on N (7+), −3.12 eV for W on N (5+), −2.29 eV for W on N (4+, spin 1/2), −4.49 eV for W on N (8+, spin 1/2), −1.11 eV for the N vacancy (3+), −1.06 eV for Y on N (3+, spin 1/2), −1.02 eV for W on N (3+), −0.33 eV for the N vacancy (+), 0.28 eV for interstitial N (3+), 0.71 eV for W on N (2+, spin 1/2), 1.25 eV for interstitial N (2+, spin 1/2), 1.49 eV for Y on N (2+), 3.20 eV for N on W (4+, spin 1/2), 3.65 eV for N on W (3+), 5.89 eV for N on Y (3+, spin 1/2), 2.19 eV for interstitial N (+), 5.08 eV for N on W (2+, spin 1/2), 2.68 eV for W on N (+), 5.66 eV for N on Y (2+), 7.23 eV for N on Y (+, spin 1/2) and 7.29 eV for N on W (+). Where a defect costs more at a greater charge, by these energies it never takes that charge with the Fermi level in the gap. Interstitial Y (3+) has 6 N at 2.24 to 2.70 Å, and one Y atom has moved 1.6 Å away from it.", "n-type limit: −0.23 eV, counted from the conduction-band bottom into the gap, and so inside the band. Only with the Fermi level there would Y on W (3−) cost nothing. In a gap this wide, the error in that edge leaves it open whether n-type doping is hindered. This is in the same growth.", "In that growth, with the Fermi level at the conduction-band bottom, the formation energies, in the order in which the acceptors would pin it, are 0.68 eV for Y on W (3−), 1.12 eV for interstitial N (3−), 1.16 eV for the Y vacancy (3−), 1.85 eV for the N vacancy (3−), 4.55 eV for the W vacancy (6−), 1.77 eV for the N vacancy (2−, spin 1/2), 3.76 eV for N on Y (4−), 1.98 eV for interstitial N (2−, spin 1/2), 5.11 eV for the W vacancy (5−, spin 1/2), 2.22 eV for Y on W (2−, spin 1/2), 5.00 eV for W on N (4−, spin 1/2), 4.27 eV for N on Y (3−, spin 1/2), 4.51 eV for W on N (3−), 6.41 eV for Y on N (4−), 5.02 eV for N on W (3−), 3.80 eV for the Y vacancy (2−, spin 1/2), 1.99 eV for the N vacancy (−, spin 1), 2.06 eV for interstitial N (−), 4.73 eV for W on N (2−, spin 1/2), 5.02 eV for N on W (2−, spin 1/2), 5.30 eV for N on Y (2−, spin 1), 7.64 eV for Y on N (2−), 5.46 eV for W on N (−), 6.06 eV for N on W (−), 6.83 eV for N on Y (−, spin 1/2) and 7.21 eV for Y on N (−, spin 1/2). Where a defect costs more at a greater charge, by these energies it never takes that charge with the Fermi level in the gap. Y on W (3−) has 4 N at 2.10 to 2.24 Å, where W had 4 N at 1.78 to 1.93 Å.", "N on Y (4+) is left out, since it doesn't hold that charge here, and takes electrons from the valence band or from distant atoms. N on Y (6−), N on Y (5−), N on W (5−), N on W (4−) and Y on N (3−) are left out, since each doesn't hold that charge here, and gives electrons to the conduction band or to distant atoms. Whether a defect holds a charge was tested only in PBEsol or r²SCAN, so a state that is left out might be held with the Fermi level between r²SCAN's band edge and HSE06's. The n-type limit lies beyond r²SCAN's own band edge, so such a state could pin the Fermi level sooner. A hole or an electron in a wide orbital that is made of a band's own states is taken to move with that band's edge from r²SCAN to HSE06. The formation energies above include that change, which is 0.25 eV for interstitial Y (2+, spin 1/2), 0.44 eV for N on Y (3+, spin 1/2), 0.49 eV for Y on N (2+), 0.25 eV for Y on N (3+, spin 1/2), 0.44 eV for the Y vacancy (2−, spin 1/2), 0.99 eV for Y on N (2−), 0.49 eV for Y on N (4−), 0.49 eV for Y on N (−, spin 1/2), 0.49 eV for W on N (−) and 0.25 eV for W on N (4−, spin 1/2).", "The remaining notes are on the crystal's structure and ground state.", "The crystal lies 14 meV per atom above another structure of this formula, one from our own calculations in space group Pnma."]}, "run_times": {"this_property": ["Our DFT code, r²SCAN single point (20 atoms, 36 k-points): 11 s on 4 vCPUs (Intel Xeon 6975P-C).", "Our DFT code, HSE06 single point with band energies (20 atoms, 36 k-points, bands at 7 k-points): 3.3 min on 16 vCPUs (AMD EPYC).", "Our DFT code, r²SCAN single point with band energies (20 atoms, 75 k-points, bands at 4 k-points): 19 s on 4 vCPUs (Intel Xeon Platinum 8488C).", "Our DFT code, r²SCAN DFPT Γ-point phonons, permittivity and Born charges with their ground state (20 atoms, 48 k-points, further k-points of its own for the field's response): 5 s on one H100 GPU.", "pydefect, finite-size charge corrections, 210 runs: 2 to 4 s each on 4 vCPUs, summing to 8.9 min.", "Its runs, timed or not, include those on the perfect crystal, and any on an element, but not those behind its hull of competing phases."]}}